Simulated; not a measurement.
{"formula": "Sr2LaIn", "space_group": "P4mm", "property": "orbital make-up of the electronic states", "method": {"name": "r²SCAN, with Löwdin's projections of the states", "program": "our DFT code", "known_error": "In our tests on 61 crystals, our DFT code and VASP agreed within 0.05 eV on a centre and 1 point on a share nine times in ten, but another choice of orbitals often changes a share by 10 to 60% of itself, and typically moves a centre by 0.1 eV, or by 0.3 for an early metal's d and 0.7 for a metal's p."}, "notes": ["Our DFT code projects the states on free atoms' orbitals, made orthogonal by Löwdin's method, and our own script averages over energy, so counts and shares are approximate.", "The remaining notes are on the crystal's structure and ground state.", "r²SCAN can give a metal moments that are too large, or that the real one lacks, and can choose the wrong order."], "values": {"filled_shells": null, "shares_at_the_fermi_level_percent": null}, "structure": {"cell": {"a": 4.069, "c": 10.128}, "sites": [["Sr", "1a", 0, 0, 0], ["Sr", "1b", 0.5, 0.5, 0.3373], ["La", "1a", 0, 0, 0.6186], ["In", "1b", 0.5, 0.5, 0.7979]], "relaxed_in": "r²SCAN", "starting_structure": "a calculated one from the Alexandria database"}, "ground_state": {"method": "r²SCAN", "program": "our DFT code", "energy_above_hull_meV_per_atom": 109, "magnetic_order": "ferromagnetic"}, "notes_on_the_results": {"notes": ["A run for this analysis departs from the ground state's: a moment differs by 0.54 μB. So one of the two isn't converged, or they are in different states. For that reason its figures, which follow, don't count as the crystal's values. Filled states per atom, of the shells that this analysis covers, with their centre, and in brackets their mean energies around the 10% and the 90% mark: La 5d, 2.4 electrons at −1.05 eV (−3.70 to −0.14); La 4f, 0.1 electrons at −0.75 eV (−2.75 to −0.10); In 5s, 1.5 electrons at −5.25 eV (−6.11 to −2.74); In 5p, 2.4 electrons at −1.36 eV (−2.82 to −0.35). Energies are from the Fermi level, and states are counted down to −12 eV, or −17 for La 5d, In 5s and In 5p. A shell may have gaps between its marks, and a little weight in a distant band can pull either one far out. The d shell of La is wide enough to take in part of its neighbours' states, so its count can be too high. The f shell of La is empty in the free atom, so what is counted in it is mixed in from other states, and depends much on the projection.", "A run for this analysis departs from the ground state's: a moment differs by 0.54 μB. So one of the two isn't converged, or they are in different states. For that reason its figures, which follow, don't count as the crystal's values. States at the Fermi level, per eV and per atom of each element: Sr 4d 0.716, La 5d 1.101, La 4f 0.093, In 5s 0.023 and In 5p 0.345. So the states there are 40% Sr 4d, 31% La 5d, 3% La 4f, 1% In 5s, 10% In 5p and 16% in other orbitals. The d shells of Sr and La are wide enough to take in part of their neighbours' states, so their shares can be too high. All the states, of both spins, per eV and atom: 0.887 at the Fermi level. Below it they average 1.040 over 0.3 eV and 0.841 over 1.5 eV, and above it 1.190 and 1.533. Within 1.5 eV of the Fermi level, and averaged over about 0.1 eV, that density is highest (3.84) at the upper end of that range. It is lowest (0.40) at −1.10 eV."]}, "run_times": {"this_property": ["Our DFT code, r²SCAN single point with density of states, 8 runs (4 atoms, 1,792-point k-mesh for the density of states, spin-polarised): from 46 s to 3.0 min (both of those: 1,014 k-points) on 16 vCPUs, summing to 13 min.", "Of these, the runs added for the analysis of the shells (methods run: r²SCAN) used 99 vCPU-minutes.", "Of these, the runs added for the analysis of the Fermi level (methods run: r²SCAN) used 1.8 vCPU-hours.", "A calculation may also rest on runs that weren't added for it."]}}